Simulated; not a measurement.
{"formula": "CsBF4", "space_group": "Pnma", "property": "spin–orbit splittings at the band edges", "method": {"name": "r²SCAN with spin–orbit coupling", "program": "dft", "known_error": "In our tests on 11 semiconductors with no atom heavier than tellurium, r²SCAN's split-off energies were typically 5% under the measured ones (in Carrier and Wei, arXiv:cond-mat/0403409), while its gaps are usually too narrow, and its spin splittings have had only one test against measurement (Sakano et al., arXiv:1205.3005)."}, "notes": ["The bands, and so the gap, were made self-consistent with spin–orbit coupling, with no atom moved.", "The crystal has an inversion, which with time reversal keeps every level twofold, so no band's spins are split.", "Coordinates of k are in the reciprocal axes of the conventional cell.", "The remaining notes are on the crystal's structure and ground state.", "The gap of a halide in r²SCAN is typically 25 to 35% too narrow, by our tests."], "caution": "The crystal's structure or ground state is in some doubt; see the notes after the results.", "structure": {"cell": {"a": 9.73, "b": 5.702, "c": 7.653}, "sites": [["Cs", "4c", 0.1967, 0.25, 0.1559], ["B", "4c", 0.0406, 0.25, 0.7047], ["F", "4c", 0.1237, 0.25, 0.556], ["F", "4c", 0.4013, 0.25, 0.8405], ["F", "8d", 0.0693, 0.0494, 0.806]], "relaxed_in": "r²SCAN", "starting_structure": "a measured one from the Crystallography Open Database"}, "values": {"r²SCAN_gap_without_the_coupling_eV": 8.71, "r²SCAN_gap_with_the_coupling_eV": 8.71, "valence_top_at": "near k = (0, 0.33, 0)", "conduction_bottom_at": "Γ", "valence_spin_splitting_meV": 0, "valence_spin_splitting_coefficient_α_eV_Å": 0, "conduction_spin_splitting_meV": 0, "conduction_spin_splitting_coefficient_α_eV_Å": 0}, "ground_state": {"method": "r²SCAN", "program": "dft", "energy_above_hull_meV_per_atom": 0, "magnetic_order": "none"}, "notes_on_the_results": {"notes": ["Without the coupling, neither edge is a threefold level that lies clear of the other bands, so no split-off energy is given.", "The remaining notes are on the crystal's structure and ground state.", "Learned potentials relaxed some other structures of this formula and put them higher, and DFT didn't calculate them, so one may still be lower."]}, "run_times": {"this_property": ["r²SCAN+SOC single point with band energies (24 atoms, 24 k-points, with a search for the band edges over many further k-points): 20 s on 16 vCPUs (AMD EPYC)."]}}